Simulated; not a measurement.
{"formula": "MgIr2Si2", "space_group": "P4/nmm", "property": "Bader charges", "method": {"name": "r²SCAN, with Bader's analysis of the density", "program": "our DFT code", "known_error": "In our tests on over 100 crystals, our DFT code's and VASP's mean charges of an element differed by 0.01 e in the median, and by about 0.3 e at most, in perchlorates, where our DFT code's match a calculation with all the electrons."}, "notes": ["Sites are numbered by element in the order of the structure's list, and are given only where an element's atoms differ by 0.05 e or more.", "A Bader charge is not an oxidation state: in a salt it's usually smaller, and in an alloy it also counts how the atoms share the space.", "Our own script averages the atoms' charges, and gives any maximum of the density on a bond between two like atoms of a non-metal or metalloid to those atoms.", "Electrons between the atoms, as in an electride, count as an atom's unless the density has a maximum there.", "The values leave out spin–orbit coupling."], "structure": {"origin_choice": 2, "cell": {"a": 3.928, "c": 10.199}, "sites": [["Mg", "2c", 0.25, 0.25, 0.242], ["Ir", "2a", 0.75, 0.25, 0], ["Ir", "2c", 0.25, 0.25, 0.6373], ["Si", "2b", 0.75, 0.25, 0.5], ["Si", "2c", 0.25, 0.25, 0.8694]], "relaxed_in": "r²SCAN", "starting_structure": "a calculated one, made by putting other elements into a structure from the Materials Project or the Crystallography Open Database and relaxing it with the learned potential PET-OMat"}, "values": {"mean_charges_e": {"Mg": 1.66, "Ir": -2.22, "Si": 1.4}, "charges_of_unlike_sites_e": {"Ir1": -1.7, "Ir2": -2.75, "Si1": 1.47, "Si2": 1.32}, "mean_basin_volumes_Å3": {"Mg": 6.2, "Ir": 26.1, "Si": 10.1}}, "ground_state": {"method": "r²SCAN", "program": "our DFT code", "energy_above_hull_meV_per_atom": 27, "magnetic_order": "none"}, "run_times": {"this_property": ["Our DFT code, r²SCAN single point with Bader charges (10 atoms, 588 k-points): 44 s on 4 vCPUs (AMD EPYC)."]}}